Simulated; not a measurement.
{"formula": "NaH3Se2O6", "space_group": "P2_1/c", "property": "relaxed structure and ground state", "method": {"name": "B3LYP", "program": "dft", "in_general": "The crystal is relaxed with density functional theory in a plane-wave PAW code, using B3LYP, a hybrid functional that was fitted to molecules, with a fifth of exact exchange, with spin. DFT starts from a learned potential's guess (PET-MAD or PET-OMat) where that lies near the starting structure, and from the starting structure too where the guess goes far. A few collinear magnetic orders are tried wherever a moment survives, and the relaxation keeps the starting symmetry unless such an order lowers it. All this is at 0 K, for perfectly ordered crystals, without zero-point energy, spin–orbit coupling, a Hubbard U or long-range dispersion forces. Here r²SCAN relaxes each crystal first and searches its magnetic orders. B3LYP then relaxes it again on a coarser k-mesh, and its energy is corrected to the usual mesh by the change that r²SCAN shows between the two. In HSE06, where we tested it, that leaves an error of about 2 meV per atom in an insulator, and up to 20 in a metal. Where both functionals give a crystal no moments and a gap of over 0.15 eV, and r²SCAN shows that the coarser mesh displaces its structure, that is corrected in the same way.", "caveats": ["In the real crystal, each H lies in one of two places at random. Here a third of them lie midway between those places, and the rest in one of them."]}, "values": {"volume_Å3_per_atom": 13.22, "density_g_per_cm3": 2.93, "formation_energy_eV_per_atom": -1.024, "band_gap_eV": 6.2, "least_direct_gap_eV": 6.3, "magnetic_order": "none"}, "structure": {"cell": {"a": 5.865, "b": 5.221, "c": 11.715, "beta": 117.83}, "sites": [["Na", "2a", 0, 0, 0], ["H", "2b", 0.5, 0, 0], ["H", "4e", 0.2768, 0.049, 0.6592], ["Se", "4e", 0.3311, 0.6427, 0.8323], ["O", "4e", 0.1645, 0.7086, 0.1922], ["O", "4e", 0.3294, 0.654, 0.4464], ["O", "4e", 0.3431, 0.2073, 0.6358]], "relaxed_in": "B3LYP", "starting_structure": "a calculated one from the Materials Cloud three-dimensional crystals database, as copied in the data set Massive Atomic Diversity", "before_relaxation": {"space_group": "P2_1/c", "cell": {"a": 5.742, "b": 4.739, "c": 11.572, "beta": 118.09}, "sites": [["Na", "2a", 0, 0, 0], ["H", "2b", 0.5, 0, 0], ["H", "4e", 0.2693, 0.029, 0.672], ["Se", "4e", 0.331, 0.6072, 0.8315], ["O", "4e", 0.1386, 0.7033, 0.1956], ["O", "4e", 0.3416, 0.6914, 0.4582], ["O", "4e", 0.3522, 0.2077, 0.6484]]}}, "notes_on_the_results": {"notes": ["Relaxed NaH₃Se₂O₆: space group P2_1/c, 24 atoms in the primitive cell, 13.22 Å³ per atom, 2.93 g/cm³", "Neighbours: Na has 6 O (4 at 2.43 and 2 at 2.51 Å) [NaO₆ octahedron, angles 82 to 98°]. H1 has 2 O at 1.21 Å (180° apart). H2 has 1 O at 1.00 Å, and faces 1 O at 1.62 Å (O–H···O 178°). Se has 3 O (1 at 1.66, 1 at 1.71 and 1 at 1.80 Å) [SeO₃ trigonal pyramid]. O1 has 1 H at 1.62 Å on another atom, 1 Se at 1.66 Å and 1 Na at 2.51 Å. O2 has 1 H at 1.21 Å, 1 Se at 1.71 Å and 1 Na at 2.43 Å. O3 has 1 H at 1.00 Å, 1 Se at 1.80 Å and 1 Na at 2.43 Å.", "Formation energy: −1.024 eV per atom, from bcc Na (space group Im-3m), H₂ molecules, trigonal Se (space group P3_121) and O₂ molecules.", "Magnetism: no moments.", "r²SCAN had relaxed the crystal to 11.96 Å³ per atom.", "Band gap (B3LYP): 6.20 eV, indirect, from Γ to a point near k = (0.5, 0.25, 0). The least direct gap is 6.30 eV, at a point near k = (0.5, 0.26, 0). On this structure r²SCAN's gap is 4.81 eV, and its least direct gap is 4.91 eV. Here k is in the reciprocal axes of the conventional cell."]}, "run_times": {"this_calculation": ["The learned potential PET-MAD, first guess at the structure, which DFT may not use (24 atoms): 14 s on 4 vCPUs (AMD EPYC).", "r²SCAN single point, 2 runs (24 atoms): 5 s (12 k-points) and 12 s (36 k-points, spin-polarised) on 4 vCPUs (AMD EPYC).", "r²SCAN single point, 2 runs (24 atoms): 6 s (128 k-points) and 6 s (120 k-points) on 16 vCPUs (AMD EPYC).", "r²SCAN relaxation (24 atoms, 36 k-points, 7 steps): 19 s on 16 vCPUs (Intel Xeon).", "B3LYP relaxation, 2 runs (24 atoms, 12 k-points): 33 s (9 steps) and 37 s (2 steps) on 16 vCPUs.", "r²SCAN single point with band energies, 2 runs (24 atoms, 36 k-points): 6 s (bands at 73 k-points) and 6 s (bands at 35 k-points) on 16 vCPUs (AMD EPYC).", "r²SCAN single point with band energies (24 atoms, 36 k-points, bands at 9 k-points): 9 s on 4 vCPUs (AMD EPYC).", "B3LYP single point with band energies (24 atoms, 18 k-points, bands at 4 k-points): 16 s on 16 vCPUs (AMD EPYC).", "Together these used 37 vCPU-minutes."]}}